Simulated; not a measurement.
{"property": "binding energies and charge levels of a defect pair", "host": "zinc-blende GaSb", "formula": "GaSb", "space_group": "F-43m", "defect": "a vacancy of Ga next to a vacancy of Sb", "symbol": "v_Ga–v_Sb", "method": "The defects' values and the gaps are calculated by DFT, and not measured. The main ones are the hybrid HSE06's, with r²SCAN's beside them where those were obtained. The program is the DFT code, a plane-wave PAW code, at 420 eV, with one mean-value k-point in each supercell. In every functional the cell is held at r²SCAN's lattice, and the host's sites and the distances between them are r²SCAN's. At each charge r²SCAN relaxed many starts in the small cell (sites, bonds made or broken, spins and random moves), and the best of those in the main cell. HSE06 then relaxed the best few at the charges that might be stable, with further starts where a carrier might settle on one atom. In the main cell the lowest states' energies add r²SCAN's change from that k-point to a 2×2×2 mesh. Charged cells have Kumagai and Oba's correction (Phys. Rev. B 89, 195205), by our own code, with the static permittivity. Band edges are the perfect crystal's in the same functional, a hybrid's from a coarse mesh plus r²SCAN's change to a fine one, and they aren't shifted to the measured gap. As a check of the size, r²SCAN's lowest structures were relaxed again in the large cell. There is no spin–orbit coupling, dispersion term or vibrational energy. Each run's spin is collinear and fixed. Open shells with no net spin were tried only on dangling bonds in a covalent crystal, or where some moments had turned over by themselves. Holes on separate anions were mostly tried only with parallel spins, so their net spin is undecided.", "known_error": "Against 60 measured levels of pairs, most of them in Si and none a deep one in an oxide, this method's HSE06 missed by 0.09 eV on average and by at most 0.42, so close levels or spins may be in the wrong order, and 14 of the 60 came out metastable or at or beyond a band's edge. Against 18 measured binding energies HSE06 missed by 0.21 eV on average and by at most 0.74, nearly always binding too strongly. Other functionals' values weren't checked against measurements. Levels in wide-gap oxides and nitrides are probably less sure, since they move with the share of exact exchange. The large cell moved about 95% of r²SCAN's levels and bindings by 0.09 eV or less, though it tends to move a layered host's further. Searching 61 defects again, with three times the random moves, found a lower state in HSE06 for 5 of them, by 0.2 to 0.5 eV, and at 7 of 183 stable charges.", "definitions": "The two parts are nearest neighbours of their kinds of site, and an interstitial lies beside its partner or on an atom beside it. A binding energy is the separate parts' energy less the pair's, so it's positive where they attract. At a fixed charge the parts share it in the cheapest way that their counted states allow, which may leave a hole (h⁺) or an electron (e⁻) to the crystal. At a given Fermi level each has its own stable charge, and electrons come and go at that level. A neutral defect is the lowest of its neutral state and its charged ones with their carriers given to the crystal, at the band's edge or self-trapped. Each charge has the lowest sites, shape and spin that were found for it, so a level may join states on unlike sites. Levels are thermodynamic. Stable charges, structures and unlabelled values are HSE06's. A level at or just beyond an edge is of a localised state, and may lie inside the real gap, above all where HSE06's is too narrow. Another functional's values are for the same charges, from its own valence band, and may lie outside its own gap. They're left out where no such state was obtained in it, or its lowest isn't counted. A state isn't counted if a carrier has over 30% of its weight spread on the far half of the atoms, so shallow, hydrogen-like levels are missing, and such a donor or acceptor shows as charged across the gap. Nor is one in which the host breaks down at an extreme charge, by joining its anions with more holes than the parts bring or by further atoms leaving their sites, though most that have a milder charge's shape do count, as do most pairs with v_O at +2. Such states weren't searched in full. A state's energy is its cell's less the perfect cell's, with its electrons exchanged at the valence band's top and no reservoir for its atoms. Its nearest atoms are in Å from its middle. An atom's moment is the spin in its share of the cell, which can be a neighbour's dangling bond's. A small v is a vacancy.", "notes_with_values_in_HSE06_unless_they_name_another_method": ["Some of these results are doubtful; see the notes after them."], "band_gap_eV": {"HSE06": 0.76, "r2SCAN": 0.41}, "binding_energies": {"at_fixed_charge": [{"reaction": "v_Ga(-1) + v_Sb(+1) → v_Ga–v_Sb(0)", "binding_eV": {"HSE06": 1.82}}, {"reaction": "v_Ga(-3) + v_Sb(+1) → v_Ga–v_Sb(-2)", "binding_eV": {"HSE06": 1.59, "r2SCAN": 1.53, "r2SCAN_in_the_large_cell": 1.56}}], "by_fermi_level_in_HSE06": [{"fermi_level": "the valence band's top", "reaction": "v_Ga(-1) + v_Sb(+1) → v_Ga–v_Sb(0)", "binding_eV": {"HSE06": 1.82}}, {"fermi_level": "mid-gap", "reaction": "v_Ga(-2) + v_Sb(+1) → v_Ga–v_Sb(0) + e⁻", "binding_eV": {"HSE06": 1.72}}, {"fermi_level": "the conduction band's bottom", "reaction": "v_Ga(-3) + v_Sb(-1) → v_Ga–v_Sb(-2) + 2 e⁻", "doubt": "Undecided, since in HSE06 it would move by -1.1 eV with the rearranged states that aren't counted.", "binding_eV": {"HSE06": 0.88}}], "between_neutral_defects_in_HSE06": {"binding_eV": {"HSE06": 2.33}, "with_their_carriers_in_the_crystal": ["v_Ga(-1)"]}}, "stable_charges_in_HSE06": [0, -2], "charge_transition_levels": [{"transition": "(0/-2)", "above_valence_band_eV": {"HSE06": 0.45, "r2SCAN": 0.22, "r2SCAN_in_the_large_cell": 0.19}, "below_conduction_band_in_HSE06_eV": 0.3}], "levels_of_metastable_charges_between": [{"transition": "(0/-1)", "above_valence_band_eV": {"HSE06": 0.63, "r2SCAN": 0.28}, "below_conduction_band_in_HSE06_eV": 0.13}, {"transition": "(-1/-2)", "above_valence_band_eV": {"HSE06": 0.28, "r2SCAN": 0.15}, "below_conduction_band_in_HSE06_eV": 0.47}], "parts_alone": {"v_Ga": {"stable_charges_in_HSE06": [-1, -2, -3], "charge_transition_levels": [{"transition": "(-1/-2)", "above_valence_band_eV": {"HSE06": 0.27}, "below_conduction_band_in_HSE06_eV": 0.49}, {"transition": "(-2/-3)", "above_valence_band_eV": {"HSE06": 0.4, "r2SCAN": 0.32, "r2SCAN_in_the_large_cell": 0.32}, "below_conduction_band_in_HSE06_eV": 0.35}]}, "v_Sb": {"stable_charges_in_HSE06": [1, -1], "charge_transition_levels": [{"transition": "(+1/-1)", "above_valence_band_eV": {"HSE06": 0.4, "r2SCAN": 0.19, "r2SCAN_in_the_large_cell": 0.18}, "below_conduction_band_in_HSE06_eV": 0.36}], "levels_of_metastable_charges_between": [{"transition": "(+1/0)", "above_valence_band_eV": {"HSE06": 0.51, "r2SCAN": 0.27, "r2SCAN_in_the_large_cell": 0.27}, "below_conduction_band_in_HSE06_eV": 0.25}, {"transition": "(0/-1)", "above_valence_band_eV": {"HSE06": 0.29, "r2SCAN": 0.12, "r2SCAN_in_the_large_cell": 0.09}, "below_conduction_band_in_HSE06_eV": 0.46}], "levels_at_or_just_beyond_an_edge_in_HSE06": [{"transition": "(+3/+1)", "above_valence_band_eV": {"HSE06": -0.08, "r2SCAN": -0.31, "r2SCAN_in_the_large_cell": -0.31}, "below_conduction_band_in_HSE06_eV": 0.84}, {"transition": "(-1/-2)", "above_valence_band_eV": {"HSE06": 0.83, "r2SCAN": 0.61, "r2SCAN_in_the_large_cell": 0.59}, "below_conduction_band_in_HSE06_eV": -0.07}]}}, "states": [{"method": "HSE06, with r²SCAN's change to the finer mesh in its energy", "charge": 2, "stable_for_fermi_levels_eV": null, "net_spin_μB": 0, "structure": "One Sb lies between the sites, with 1 Ga at 2.87 Å and 2 Sb at 2.90 Å. A 4-fold site of Ga is empty, 1.10 Å from the Sb. A 4-fold site of Sb is empty, 1.67 Å from the Sb. A 4-fold site of Sb is empty, 3.47 Å from the Sb. Of the host's other atoms, these have drawn together: Ga–Ga from 4.34 to 2.93 Å.", "energy_eV": {"HSE06": 10277.33}, "of_which_Kumagai_Oba_correction_eV": 0.014}, {"method": "HSE06", "charge": 1, "stable_for_fermi_levels_eV": null, "net_spin_μB": 1, "structure": "A 4-fold site of Sb is empty. A 4-fold site of Ga is empty. The two empty sites are 2.66 Å apart. Its largest moments, in μB, are 0.28 on Sb.", "energy_eV": {"HSE06": 10276.38}, "of_which_Kumagai_Oba_correction_eV": -0.057}, {"method": "HSE06, with r²SCAN's change to the finer mesh in its energy", "charge": 0, "stable_for_fermi_levels_eV": [0.0, 0.45], "net_spin_μB": 0, "structure": "A 4-fold site of Sb is empty. A 4-fold site of Ga is empty. The two empty sites are 2.66 Å apart.", "energy_eV": {"HSE06": 10276.374}, "of_which_Kumagai_Oba_correction_eV": 0, "nearest_atoms": ["Sb -2.08 2.08 -0.56", "Sb -2.10 -0.57 2.08", "Sb 0.57 2.10 2.08", "Ga -1.13 -2.60 -2.61", "Ga 2.60 1.14 -2.61", "Ga 2.60 -2.61 1.13"], "next_state_found": {"method": "HSE06", "higher_by_eV": {"HSE06": 0.47}, "net_spin_μB": 2, "structure": "A 4-fold site of Sb is empty. A 4-fold site of Ga is empty. The two empty sites are 2.66 Å apart. Of the host's other atoms, these have drawn together: Ga–Ga from 4.34 to 2.92 Å. Its largest moments, in μB, are 0.32 on Sb, 0.28 on Sb and 0.28 on Sb."}}, {"method": "HSE06, with r²SCAN's change to the finer mesh in its energy", "charge": -1, "stable_for_fermi_levels_eV": null, "net_spin_μB": 1, "structure": "A 4-fold site of Sb is empty. A 4-fold site of Ga is empty. The two empty sites are 2.66 Å apart. Its largest moments, in μB, are 0.48 on Ga.", "energy_eV": {"HSE06": 10276.999}, "of_which_Kumagai_Oba_correction_eV": 0.177}, {"method": "HSE06, with r²SCAN's change to the finer mesh in its energy", "charge": -2, "stable_for_fermi_levels_eV": [0.45, 0.76], "net_spin_μB": 0, "structure": "A 4-fold site of Sb is empty. A 4-fold site of Ga is empty. The two empty sites are 2.66 Å apart.", "energy_eV": {"HSE06": 10277.282}, "of_which_Kumagai_Oba_correction_eV": 0.484, "nearest_atoms": ["Ga 1.79 0.30 -2.24", "Ga -0.30 -1.79 -2.24", "Sb -2.10 -0.54 2.09", "Sb 0.55 2.10 2.09", "Sb -2.10 2.10 -0.55", "Ga 2.58 -2.58 1.09"], "next_state_found": {"method": "HSE06", "higher_by_eV": {"HSE06": 0.51}, "net_spin_μB": 2, "structure": "A 4-fold site of Sb is empty. A 4-fold site of Ga is empty. The two empty sites are 2.66 Å apart. Of the host's other atoms, these have drawn together: Ga–Ga from 4.34 to 2.88 Å. Its largest moments, in μB, are 0.42 on Ga, 0.24 on Sb and 0.21 on Sb."}}, {"method": "HSE06, with r²SCAN's change to the finer mesh in its energy", "charge": -3, "stable_for_fermi_levels_eV": null, "net_spin_μB": 1, "structure": "A 4-fold site of Sb is empty. A 4-fold site of Ga is empty. The two empty sites are 2.66 Å apart. Its largest moments, in μB, are 0.41 on Ga.", "energy_eV": {"HSE06": 10278.256}, "of_which_Kumagai_Oba_correction_eV": 0.914}, {"method": "HSE06, with r²SCAN's change to the finer mesh in its energy", "charge": -4, "stable_for_fermi_levels_eV": null, "net_spin_μB": 0, "structure": "One Ga lies between the sites, with 2 Ga at 2.57 Å and 1 Sb at 2.88 Å. A 4-fold site of Sb is empty, 1.12 Å from the Ga. A 4-fold site of Ga is empty, 3.67 Å from the Ga. A 4-fold site of Ga is empty, 1.95 Å from the Ga.", "energy_eV": {"HSE06": 10279.005}, "of_which_Kumagai_Oba_correction_eV": 1.452}, {"method": "HSE06, with r²SCAN's change to the finer mesh in its energy", "charge": -5, "stable_for_fermi_levels_eV": null, "net_spin_μB": 1, "structure": "A 4-fold site of Sb is empty. A 4-fold site of Ga is empty. The two empty sites are 2.66 Å apart. Of the host's other atoms, these have drawn together: Ga–Ga from 4.34 to 2.90 Å. Its largest moments, in μB, are 0.15 on Ga and 0.15 on Ga.", "energy_eV": {"HSE06": 10280.432}, "of_which_Kumagai_Oba_correction_eV": 2.111}], "search": {"charges_tried": [-6, -5, -4, -3, -2, -1, 0, 1, 2], "r2SCAN_relaxations_in_the_small_cell": 409, "r2SCAN_relaxations_in_the_main_cell": 82, "HSE06_relaxations": 26}, "host_crystal": {"lattice": "relaxed in r²SCAN", "primitive_cell_Å": ["3.0663 -3.0663 0.0000", "-3.0662 0.0000 -3.0659", "3.0663 3.0663 0.0000"], "atoms_Å": ["Ga 3.0663 3.0663 0.0000", "Sb 1.5332 -1.5332 -1.5330"], "static_permittivity_in_r2SCAN_xx_yy_zz": [16.8, 16.8, 16.8], "supercells": {"small": {"atoms": 64, "nearest_image_Å": 12.3}, "main": {"atoms": 216, "nearest_image_Å": 18.4, "matrix": [[3, 6, 3], [3, 0, 3], [3, 0, -3]], "k_point": [0.23, -0.23, -0.25]}, "large": {"atoms": 384, "nearest_image_Å": 24.5}}}, "notes_on_the_results": {"notes_with_values_in_HSE06_unless_they_name_another_method": ["v_Ga(-1) has another spin within 0.1 eV, so its spin is undecided.", "v_Ga(0) has a state whose carrier is too diffuse for this cell (33% of it is on the far half of the atoms), which isn't counted. As the cell gives it, it would be stable by up to 0.13 eV, so a level near that band may be missing.", "v_Sb(-1) is metastable: in r²SCAN the same atoms are 0.49 eV lower as another defect, which isn't counted and wasn't itself searched. There: One Ga lies 0.33 Å from a 4-fold site of Sb, with 3 Ga at 2.44 to 2.47 Å. A 4-fold site of Ga is empty, 2.99 Å from the Ga.", "v_Sb(-2) is metastable: in r²SCAN the same atoms are 0.91 eV lower as another defect, which isn't counted and wasn't itself searched. There: One Ga lies 0.34 Å from a 4-fold site of Sb, with 3 Ga at 2.44 to 2.45 Å. A 4-fold site of Ga is empty, 3.00 Å from the Ga. Its largest moments, in μB, are 0.11 on Sb and 0.10 on Sb.", "In HSE06, for Fermi levels from 0.31 to 0.76 eV, the atoms of v_Sb are lowest at the charge -3, by up to 1.06 eV, with an atom on or near another's site. That is taken as another defect and isn't counted, so the charges that are given as stable there are only metastable. There: One Ga lies 0.33 Å from a 4-fold site of Sb, with 3 Ga at 2.45 Å. A 4-fold site of Ga is empty, 2.98 Å from the Ga."]}, "run_times": ["search of many r²SCAN relaxations, four at a time, in the small cell, 14 runs (62 to 63 atoms): 1,426 to 3,351 s each on 16 vCPUs (AMD EPYC).", "r²SCAN relaxation, in the main cell, 84 runs: 6 to 39 s each on one H100.", "HSE06 band edges, in the primitive cell (2 atoms): 10 s on 32 vCPUs (AMD EPYC).", "r²SCAN band edges, in the primitive cell, 2 runs (2 atoms): 6 to 26 s each on 32 vCPUs (AMD EPYC).", "HSE06 relaxation, in the main cell, 27 runs: 19 to 127 s each on one H100.", "r²SCAN single point, in the main cell on 2×2×2 k-points, 31 runs: 12 to 26 s each on one H100.", "r²SCAN single point, in the main cell, 12 runs: 5 to 9 s each on one H100.", "r²SCAN relaxation, in the large cell, 5 runs: 14 to 39 s each on one H100."]}